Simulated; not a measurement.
{"formula": "Ag2Au4Sb", "space_group": "I4/mmm", "property": "orbital make-up of the electronic states", "method": {"name": "r²SCAN, with Löwdin's projections of the states", "program": "our DFT code", "known_error": "In our tests on 61 crystals, our DFT code and VASP agreed within 0.05 eV on a centre and 1 point on a share nine times in ten, but another choice of orbitals often changes a share by 10 to 60% of itself, and typically moves a centre by 0.1 eV, or by 0.3 for an early metal's d and 0.7 for a metal's p."}, "notes": ["Our DFT code projects the states on free atoms' orbitals, made orthogonal by Löwdin's method, and our own script averages over energy, so counts and shares are approximate.", "A shell's centre is the mean energy of the middle 80% of its filled states, over all its element's atoms, and its marks are the means around their 10% and 90% points. Its count includes its share of the bonds, so a formally empty shell has one too.", "Energies are from the Fermi level, and states are counted down to −12 eV, or −17 for Sb 5s and Sb 5p. A shell may have gaps between its marks, so its centre is a mean and needn't be a level. Weight in a distant band can pull a mark far out, and the centre too.", "Densities of states are of both spins, and are converged to about 5%, except beside narrow peaks and in dips. Those at the Fermi level are averaged over about 0.1 eV, so beside a steep edge they take in its tail.", "These states are calculated without spin–orbit coupling, which would split Au 5d and Sb 5p."], "caution": "Some of these results are doubtful; see the notes after them.", "structure": {"cell": {"a": 6.975, "c": 5.553}, "sites": [["Ag", "4d", 0, 0.5, 0.25], ["Au", "8h", 0.2947, 0.2947, 0], ["Sb", "2a", 0, 0, 0]], "relaxed_in": "r²SCAN", "starting_structure": "a calculated one from the Alexandria database"}, "values": {"filled_shells": {"Ag 4d": {"electrons_per_atom": 9.9, "centre_eV": -4.65, "lower_mark_eV": -6.3, "upper_mark_eV": -2.9}, "Au 5d": {"electrons_per_atom": 9.8, "centre_eV": -4.32, "lower_mark_eV": -6.0, "upper_mark_eV": -2.6}, "Sb 5s": {"electrons_per_atom": 1.9, "centre_eV": -9.21, "lower_mark_eV": -10.7, "upper_mark_eV": -2.6}, "Sb 5p": {"electrons_per_atom": 3.3, "centre_eV": -3.63, "lower_mark_eV": -6.7, "upper_mark_eV": -0.6}}, "states_at_the_fermi_level_per_eV_per_atom": 0.34, "mean_states_per_eV_per_atom_in_ranges_from_the_fermi_level": {"−1.5 to 0 eV": 0.32, "−0.3 to 0 eV": 0.28, "0 to 0.3 eV": 0.34, "0 to 1.5 eV": 0.34}, "shares_at_the_fermi_level_percent": {"Sb 5p": 25, "Au 5d": 16, "Ag 4d": 4, "Sb 5s": 1, "the rest": 54}, "states_at_the_fermi_level_per_eV_per_atom_of_its_element": {"Ag 4d": 0.043, "Au 5d": 0.096, "Sb 5s": 0.023, "Sb 5p": 0.6}}, "ground_state": {"method": "r²SCAN", "program": "our DFT code", "energy_above_hull_meV_per_atom": 125, "magnetic_order": "none"}, "notes_on_the_results": {"notes": ["Within 1.5 eV of the Fermi level the density of states, per eV and atom and averaged over about 0.1 eV, is highest (0.39) at −0.75 eV. Within 1.5 eV of the Fermi level it is lowest (0.26) at the lower end of that range.", "The rest of the states lies in shells that aren't named, such as most elements' outer s, or in no orbital, as between the atoms. At the Fermi level it is so large that the named shells are a poor description. Most metals' empty p shells aren't projected on, so their neighbours' counts and shares take in part of that weight."]}, "run_times": {"this_property": ["Our DFT code, r²SCAN single point with density of states (7 atoms, 8×8×8 k-mesh, 15×15×15 k-mesh for the density of states): 28 s on 16 vCPUs (Intel Xeon)."]}}